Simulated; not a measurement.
{"formula": "BaMgPd", "space_group": "P4/nmm", "property": "optical response and colour of a metal", "method": {"name": "r²SCAN", "program": "dft", "known_error": "In our tests on 21 metals, its reflectance near 633 nm missed the measured one by 4 percentage points in the median, but by 19 to 28 in copper, TiN and AuAl₂, and in an earlier test by 38 in VN."}, "notes": ["The spectrum is that of independent particles, without local fields or spin–orbit coupling. The free electrons' damping isn't calculated, but taken as 0.1 eV. The transitions between bands are smeared by 0.1 eV, and their lifetimes, which would smooth peaks and dips, are left out.", "A reflectance is a flat surface's at normal incidence, and the colour is that of its mirror reflection in daylight. They and ε are means over polarisations. The film is free-standing and has that mean ε, and the sunlight is AM1.5G. The sphere is far smaller than the wavelength, and a value for a range is a mean over photon energy. The dip is the lowest clear local minimum from 390 to 750 nm, and its place is only rough.", "The lowest plasmon is taken as the first energy at which ε₁ rises through zero with an ε₂ under 2, or under 5 if that zero is sharp. The strongest peak of energy loss can lie far higher."], "structure": {"origin_choice": 2, "cell": {"a": 4.456, "c": 8.616}, "sites": [["Ba", "2c", 0.25, 0.25, 0.3313], ["Mg", "2a", 0.75, 0.25, 0], ["Pd", "2c", 0.25, 0.25, 0.8118]], "relaxed_in": "r²SCAN", "starting_structure": "a calculated one from the Open Quantum Materials Database"}, "values": {"unscreened_plasma_energy_of_free_electrons_eV": 3.23, "least_unscreened_plasma_energy_over_polarisations_eV": 2.34, "polarisation_of_plasmon_and_onset": "across c", "lowest_plasmon_eV": 7.23, "interband_onset_eV": null, "reflectance_percent": {"450 nm": 54, "550 nm": 50, "633 nm": 56, "650 nm": 59}, "permittivity_at_633_nm": {"ε1": -5.3, "ε2": 10}, "dip_in_reflectance": {"wavelength_nm": 570, "reflectance_percent": 50}, "interband_ε2": {"0.5 eV": 55, "0.75 eV": 40, "1 eV": 37, "1.25 eV": 28, "1.5 eV": 19, "2 eV": 10, "3 eV": 7.4, "5 eV": 2.0}, "plasmonic_quality_−ε1/ε2_at_633_nm": 0.51, "colour_CIELAB": {"L*": 77, "a*": 4, "b*": -3, "C*": 5}, "sunlight_absorbed_by_an_opaque_piece_percent": 39, "daylight_through_a_10_nm_film_percent": 37, "width_of_hyperbolic_range_eV": 0.0, "absorption_of_a_small_sphere_in_water_um2_per_um3": {"400 to 700 nm": 26, "700 to 1350 nm": 5.8}, "mean_interband_ε2_from_800_to_2500_nm": 35}, "ground_state": {"method": "r²SCAN", "program": "dft", "energy_above_hull_meV_per_atom": 6, "magnetic_order": "none"}, "notes_on_the_results": {"notes": ["The free electrons' plasma energy is 3.23 eV (3.6 across c and 2.3 along c). The plasmon is given for light polarised across c, where the crystal conducts best. With the transitions between bands, the lowest plasmon lies at 7.23 eV, where that polarisation's ε₁ rises through zero and ε₂, with the free electrons' part, is 1.4. By axis, the lowest plasmons are: 7.23 eV across c and 6.58 eV (a zero at 0.32 eV is too damped) along c.", "For light polarised across c, the ε₂ of the transitions between bands is already over 1 at 0.3 eV, the lowest energy that is looked at, so no onset is given. A clear window, in which it stays under 1 just above the plasmon, is looked for only where the plasmon lies under 5 eV.", "Between 0.5 and 5 eV, a small sphere of it in water absorbs with its most prominent peak at 4.80 eV, where its cross-section for each volume is 182 μm² per μm³ and ε is −2.4 + 2.1i for the polarisation that absorbs most. The sphere's plasmon needs ε₁ near −3.5 and a small ε₂.", "From 0.33 eV to 1.11 eV, ε₁ is negative for one polarisation and positive for another, and that is the widest of several such stretches. But to count as hyperbolic it has to be larger in size than ε₂ in both, and no such range is 0.05 eV wide. Within that stretch it comes nearest at 0.48 eV, where ε is −37 + 75i across c and 18 + 45i along c."]}, "run_times": {"this_property": ["r²SCAN single point with independent-particle optics (6 atoms, 384 k-points, 67 empty bands): 17 min on 4 vCPUs (AMD EPYC)."]}}